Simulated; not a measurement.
{"material": "amorphous Al₅₃Ge₃₆Sr₁₁ oxide", "nominal_atomic_percent": {"Al": 20.19, "Ge": 13.71, "O": 61.9, "Sr": 4.19}, "how_its_cells_were_made": "The learned potential PET-MAD-S 1.6 cooled 6 melts of about 99 atoms (starting temperature 3300 to 3700 K) at 72 to 81 K/ps, with its pressure corrected to DFT's, to 45% of their starting temperature, and then to 300 K in a few ps. VASP, in r²SCAN+rVV10 without spin, then relaxed each glass's atoms and volume at 0 K. Springs kept the hot anions from pairing. So fast a quench leaves more disorder than a real glass has, and the composition may really crystallise or unmix.", "cell": "Number 1 of 6. One cell's values scatter about the glass's.", "atoms_in_the_cell": {"Al": 20, "Ge": 14, "O": 62, "Sr": 4}, "structure": {"method": "A learned potential's quench, last relaxed in r²SCAN+rVV10 by our DFT code.", "cubic_cell_side_angstrom": 10.835, "positions_angstrom": {"Al": [[7.65, 6.89, 3.81], [2.95, 3.64, 6.53], [6.42, 0.63, 4.38], [6.22, 2.87, 9.78], [4.58, 10.2, 6.3], [0.48, 4.81, 10.67], [10.26, 1.19, 7.67], [9.78, 6.61, 9.43], [1.42, 6.17, 7.8], [8.97, 3.94, 8.9], [0.65, 9.1, 7.73], [8.21, 0.47, 0.34], [2.48, 0.35, 0.93], [3.61, 10.28, 3.63], [7.31, 8.77, 5.77], [1.88, 8.51, 1.52], [10.58, 1.27, 2.36], [10.22, 9.15, 0.39], [4.5, 7.47, 4.97], [0.31, 2.89, 5.14]], "Ge": [[4.27, 7.27, 0.14], [3.82, 7.75, 7.84], [5.04, 5.53, 2.65], [10.56, 6.64, 2.01], [5.59, 2.25, 6.34], [6.08, 9.35, 1.82], [0.88, 10.75, 5.09], [9.06, 9.83, 3.45], [2.4, 0.61, 8.48], [8.31, 8.82, 8.84], [9.71, 5.52, 6.22], [5.21, 2.44, 1.92], [2.93, 3.6, 9.24], [7.28, 0.57, 8.34]], "O": [[7.97, 8.16, 7.22], [10.66, 10.67, 3.62], [6.69, 5.38, 3.18], [4.56, 3.5, 9.58], [2.32, 0.44, 4.33], [1.82, 3.69, 10.53], [2.53, 2.36, 7.94], [6.78, 10.7, 1.06], [0.48, 9.38, 6.03], [3.99, 6.65, 6.47], [6.87, 7.9, 2.38], [2.92, 9.8, 2.09], [9.08, 10.0, 10.16], [4.03, 6.61, 3.53], [0.44, 6.25, 6.37], [9.25, 9.37, 1.82], [7.12, 2.15, 5.61], [0.8, 7.79, 2.69], [10.16, 7.33, 0.36], [4.35, 3.93, 2.58], [2.63, 7.22, 0.6], [4.68, 3.72, 6.44], [5.37, 10.26, 3.24], [6.29, 3.1, 0.72], [9.06, 6.2, 2.75], [6.4, 10.24, 5.82], [9.18, 5.49, 7.93], [8.56, 8.5, 4.48], [9.86, 3.85, 5.74], [6.27, 7.49, 5.07], [2.99, 0.58, 10.07], [5.01, 8.8, 0.52], [0.56, 5.16, 1.55], [7.22, 4.06, 8.98], [1.05, 9.62, 0.42], [9.55, 4.8, 10.36], [10.05, 2.69, 8.46], [1.92, 3.53, 5.2], [8.28, 5.94, 5.34], [4.96, 8.95, 7.51], [0.65, 5.95, 9.33], [8.05, 7.24, 9.66], [2.56, 4.79, 7.88], [8.77, 0.31, 7.47], [6.85, 9.85, 8.94], [0.23, 1.33, 6.04], [5.13, 5.95, 0.91], [10.19, 8.27, 8.62], [0.68, 0.02, 8.36], [9.2, 1.41, 1.37], [4.43, 6.86, 9.25], [10.67, 2.6, 3.51], [5.84, 1.59, 8.01], [7.54, 1.52, 9.83], [8.08, 0.32, 3.85], [4.69, 1.02, 5.44], [2.03, 7.89, 7.99], [6.17, 2.04, 3.28], [3.8, 1.47, 1.68], [1.2, 1.35, 1.5], [3.85, 9.12, 4.99], [3.02, 10.58, 7.16]], "Sr": [[6.62, 6.02, 7.47], [2.05, 3.36, 2.5], [8.2, 3.34, 3.76], [7.56, 5.79, 0.73]]}}, "density": {"method": "The volume that VASP's r²SCAN+rVV10 gave after the learned potential's quench.", "known_error": "It was 4% from the measured density (root mean square) in 45 oxide glasses and dense films.", "g_per_cm3": 3.78}, "thermal_conductivity": {"method": "Calculated by the harmonic theory of Allen and Feldman, in r²SCAN+rVV10 without spin, by our plane-wave PAW DFT code. That relaxed the cell's atoms again at its volume, to 0.003 eV/Å, and found its force constants by perturbation theory, at 500 eV and Γ. They were interpolated to 4×4×4 wavevectors, with the long-ranged forces of the Born charges. A mode's diffusivity sums its couplings to the others by the heat flux, and we gave that sum's delta function a Gaussian's standard deviation of 1.3 meV, which is four spacings of the lower half of the modes. The modes have Bose–Einstein statistics, and the structure is frozen at every temperature. Anharmonicity, the long free paths of sound waves, any electrons' heat and a film's interfaces are left out.", "known_error": "It usually reads low, and it failed its check on films. For about 55 bulk oxide glasses at room temperature, it gave a median 0.8 of the measured value, and 0.65 to 1.1 for eight in ten. About a quarter of those were measured as diffusivities, which we multiplied by our own heat capacities. For 19 oxide and nitride films the median was 0.8 too, but that range was 0.5 to 1.6, and it predicted the changes between one laboratory's films no better than assuming none. In–Zn and In–Ga–Zn oxides read 0.45 to 0.75, and no oxide of Hf or Zr could be checked. Other temperatures are nearly unchecked, and the cold values can be much lower still, as Si₃N₄'s was at 100 K.", "at_300_k_w_per_m_k": 0.857, "along_x_y_and_z_at_300_k_w_per_m_k": [0.911, 0.745, 0.916], "by_temperature_w_per_m_k": {"100 K": 0.435, "150 K": 0.604, "200 K": 0.719, "250 K": 0.8, "300 K": 0.857, "400 K": 0.932, "500 K": 0.975, "600 K": 1.0}}, "dielectric_response": {"method": "Perturbation theory in r²SCAN+rVV10 by our DFT code, on a shifted 2×2×2 mesh, with the ions' part from the harmonic modes at Γ. One soft mode can dominate that part in a cell.", "known_error": "These weren't themselves checked against measurements. In 356 oxide cells both constants were a median 2% above those of a method in VASP, whose static constant erred by about 25% against measured oxides. That one was 1.6 to 1.8 times too high for five of nine films with much La or Zr, and only 0.4 to 0.6 of the four highest measured constants, those of Nb₂O₅, SrTa₂O₆, LaLuO₃ and a bismuth borate.", "electronic_dielectric_constant": 2.87, "static_dielectric_constant": 9.94, "mean_born_charges_e": {"Al": 2.79, "Ge": 3.18, "O": -1.78, "Sr": 2.51}}, "run_times": ["r²SCAN+rVV10 relaxation, perturbation theory with a field and Allen–Feldman sums in our DFT code (100 atoms): 448 s on 16 vCPUs (AMD EPYC)."]}